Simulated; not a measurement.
{"formula": "BaNpO3", "space_group": "Pnma", "property": "electric field gradients and quadrupole couplings", "method": {"name": "r²SCAN+U (U = 1 eV on Np)", "program": "dft", "known_error": "In our tests on 74 crystals, none a known magnet or with a U, 83 quadrupole couplings lay typically 10% from the measured ones, but small ones can be far off, and in four salts with nearly degenerate d orbitals Fe's Mössbauer splittings were mostly 1.6 to 3 times too large."}, "notes": ["The gradients are for atoms at rest. Vzz is the tensor's principal value of largest size. A coupling is the size of eQVzz/h, for the isotope's tabulated quadrupole moment Q (Stone, IAEA, INDC(NDS)-0833, 2021). A site's number counts its element's sites in the structure's order.", "Spin–orbit coupling is left out, which can move the gradients at and beside Np. In our tests it moved some heavy elements' by next to nothing, and Bi's in Bi₂Se₃ by over half.", "The gradients are those of the magnetic state, whose order, uneven filling of the orbitals or slight distortion can give a site a gradient or an asymmetry that the structure's symmetry forbids. Where it makes a site's atoms differ, the largest is given. An NQR line leaves out the hyperfine field of that order, which would split it.", "The remaining notes are on the crystal's structure and ground state.", "The ground state's moments on neptunium are the spins alone, without the orbital moments that spin–orbit coupling brings. The real moments on neptunium, and their order, may be quite different, or they may vanish.", "With spin–orbit coupling a gap in r²SCAN+U is usually too narrow, so it needn't be nearer the real one than the gap without.", "r²SCAN+U can choose the wrong magnetic order, or give one to a crystal that really has none."], "caution": "Some of these results are doubtful; see the notes after them.", "values": {"sites": {"Ba": {"Vzz_1e21_V_per_m2": -8.12, "asymmetry": 0.04, "isotope": "137Ba", "quadrupole_coupling_size_MHz": 46.3, "highest_NQR_line_MHz": 23.2}, "Np": {"Vzz_1e21_V_per_m2": null}, "O1": {"Vzz_1e21_V_per_m2": 0.72, "asymmetry": 0.43, "Vzz_axis": "at 89° to its shortest bond (to Np)", "isotope": "17O", "quadrupole_coupling_size_MHz": 0.444, "highest_NQR_line_MHz": 0.129}, "O2": {"Vzz_1e21_V_per_m2": 0.78, "asymmetry": 0.28, "Vzz_axis": "at 81° to its shortest bond (to Np)", "isotope": "17O", "quadrupole_coupling_size_MHz": 0.48, "highest_NQR_line_MHz": 0.142}}}, "structure": {"cell": {"a": 6.233, "b": 8.788, "c": 6.248}, "sites": [["Ba", "4c", 0.0197, 0.25, 0.4928], ["Np", "4a", 0, 0, 0], ["O", "4c", 0.4853, 0.25, 0.5786], ["O", "8d", 0.2241, 0.5426, 0.7245]], "relaxed_in": "r²SCAN+U (U = 1 eV on Np)", "starting_structure": "a calculated one from the Open Quantum Materials Database"}, "ground_state": {"method": "r²SCAN+U", "program": "dft", "energy_above_hull_meV_per_atom": 0, "magnetic_order": "antiferromagnetic"}, "notes_on_the_results": {"notes": ["In 10²¹ V/m², Vzz comes out as −7.32 (asymmetry 0.91) at Np. That isn't given as a value, since the f shell may be partly filled, and this calculation can't be relied on for which of its orbitals are filled.", "By Löwdin's projections, O1's p orbital along the axis of Vzz holds 1.65 electrons, and the two across it 1.62 each on average; O2's p orbital along the axis of Vzz holds 1.64 electrons, and the two across it 1.62 each on average. These counts move charge from anions to cations, so they compare only between sites with like neighbours, and to about 0.03 electron. In our tests an imbalance of under 0.2 electron followed the gradient poorly.", "Where the asymmetry is near 1, Vzz's sign and axis say little.", "The remaining notes are on the crystal's structure and ground state.", "Learned potentials relaxed some other structures of this formula and put them higher, and DFT didn't calculate them, so one may still be lower.", "The electrons with a U may settle in several states, and this is the lowest that a search found in this cell."]}, "run_times": {"this_property": ["r²SCAN+U single point with electric field gradients (20 atoms, 120 k-points, spin-polarised): 1.9 min on 16 vCPUs (Intel Xeon).", "r²SCAN+U single point (20 atoms, 120 k-points, spin-polarised): 2.2 min on 16 vCPUs (Intel Xeon).", "Together these used 65 vCPU-minutes."]}}